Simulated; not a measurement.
{"formula": "Ir2InB", "space_group": "Imm2", "property": "relaxed structure and formation energy", "method": {"name": "r²SCAN", "program": "our DFT code", "known_error": "On alloys and other crystals with few anions or none in our tests, it missed measured formation enthalpies by 0.05 eV per atom and volumes by 1.5% on average. Its competing phases and elements may have used any of our builds. Put on one zero, their energies agreed within 0.13 meV per atom in nine of ten, but about one magnetic run in fifty ended in another state."}, "notes": ["A learned potential took the relaxation's first steps, and DFT finished it. No distortion of lower symmetry was looked for, except any that an order of spins or orbitals brings, so the crystal may be unstable against one.", "The values with spin–orbit coupling rest on a further run, with no atom moved. All the others leave it out. In our tests on six compounds, our DFT code and VASP differed by 0.01 eV per atom on average in the coupling's effect on the formation energy.", "The hull is built from a list of measured and predicted phases of these elements, in the same method. Most of those were relaxed by a learned potential and then loosely by DFT, which in a few left the potential's cell as it was.", "In our tests the cohesive energies of 22 transition metals missed by 0.4 eV per atom on average, and a compound carries its elements' errors in proportion.", "The states at the Fermi level are averaged over about 0.1 eV.", "A label such as Ir1 counts that element's sites, in the structure's order.", "Our list of phases has no other structure of this formula, so none was compared."], "structure": {"cell": {"a": 2.873, "b": 2.931, "c": 13.469}, "sites": [["Ir", "2a", 0, 0, 0], ["Ir", "2b", 0, 0.5, 0.32], ["In", "2a", 0, 0, 0.6415], ["B", "2b", 0, 0.5, 0.8828]], "relaxed_in": "r²SCAN", "before_relaxation": {"source": "a calculated one from the Alexandria database", "space_group": "Imm2", "cell": {"a": 2.895, "b": 2.938, "c": 13.652}, "sites": [["Ir", "2a", 0, 0, 0], ["Ir", "2b", 0, 0.5, 0.3201], ["In", "2a", 0, 0, 0.6423], ["B", "2b", 0, 0.5, 0.8836]]}}, "values": {"formation_energy_eV_per_atom": -0.207, "energy_above_hull_meV_per_atom": 83, "cohesive_energy_eV_per_atom": 5.92, "band_gap_eV": 0.0, "states_at_fermi_level_per_eV_per_atom": 0.33, "unenhanced_sommerfeld_coefficient_mJ_per_K2_per_mol_of_atoms": 0.77, "density_g_per_cm3": 14.94, "volume_Å3_per_atom": 14.18, "magnetic_order": "none", "formation_energy_with_spin_orbit_eV_per_atom": -0.189, "band_gap_with_spin_orbit_eV": 0.0, "states_at_fermi_level_with_spin_orbit_per_eV_per_atom": 0.39, "dimensions_of_bonding": 3, "is_polar": true, "nearest_neighbours_Å": {"Ir–B": 2.15, "Ir–In": 2.8}, "neighbours": {"Ir1": "2 B at 2.15 Å (86° apart), 4 In at 2.80 Å and 6 Ir (2 at 2.82, 2 at 2.87 and 2 at 2.93 Å)", "Ir2": "4 B at 2.22 Å, 2 In at 2.80 Å and 6 Ir (2 at 2.82, 2 at 2.87 and 2 at 2.93 Å)", "In": "6 Ir at 2.80 Å and 4 In (2 at 2.87 and 2 at 2.93 Å)", "B": "6 Ir (2 at 2.15 and 4 at 2.22 Å) [BIr₆ trigonal prism]"}, "lowest_mixture_of_other_formulas": [{"formula": "Ir9In5B4", "space_group": "P-62m", "share_of_atoms": 0.9, "formation_energy_eV_per_atom": -0.293, "structure_is_from": "the Materials Project"}, {"formula": "IrB", "space_group": "Cmcm", "share_of_atoms": 0.1, "formation_energy_eV_per_atom": -0.26, "structure_is_by_analogy": true}], "energy_above_that_mixture_meV_per_atom": 83}, "notes_on_the_results": {"notes": ["The formation energy is relative to fcc Ir, tetragonal In and α-rhombohedral B.", "No lower state came from starting with parallel spins."]}, "run_times": {"relaxation_and_ground_state": ["The learned potential PET-MAD, first guess at the structure, which DFT may not use (4 atoms): 14 s on 4 vCPUs (AMD EPYC).", "Our DFT code, r²SCAN single point, 4 runs (4 atoms): from 8 s (576 k-points, light settings) to 15 s (576 k-points, spin-polarised, light settings) on 4 vCPUs (Intel Xeon), summing to 46 s.", "Our DFT code, r²SCAN relaxation (4 atoms, 675 k-points, 5 steps): 21 s on 4 vCPUs (Intel Xeon).", "Our DFT code, r²SCAN relaxation (4 atoms, 3,888 k-points, 5 steps): 11 s on 16 vCPUs (AMD EPYC).", "Our DFT code, r²SCAN single point with band energies (4 atoms, 800 k-points, bands at 623 k-points): 27 s on 4 vCPUs (Intel Xeon).", "Our DFT code, r²SCAN single point with density of states (4 atoms, 3,087 k-points): 47 s on 4 vCPUs (Intel Xeon).", "Our DFT code, r²SCAN+SOC single point with density of states (4 atoms, 3,087 k-points): 48 s on 16 vCPUs (Intel Xeon).", "Together these used 26 vCPU-minutes."]}}